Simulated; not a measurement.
{"formula": "CsAsSe2", "space_group": "Pbca", "property": "point defect", "of": {"defect": "Cs vacancy"}, "method": {"name": "r²SCAN+rVV10 supercell at one k-point, searched from several starting structures in PBEsol, corrected for its size, and set against HSE06's band edges", "program": "VASP 6.6.1, with our DFT code for the band edges and the permittivity, and pydefect 0.10.1 for the correction"}, "notes": ["Charges from +1 to −1 were calculated, in a supercell of 64 atoms whose images lie 11.8 Å apart. There, at one mean-value k-point, away from Γ, VASP relaxed six defect structures with PBEsol, and then, with r²SCAN+rVV10, the best at each charge that the defect held. A relaxation stops, often at its first step in the second functional, once it is predicted to gain under 4 meV more in the first or 8 meV in the second, and that gain is counted. One that runs out of steps may have up to 50 meV left. The size correction (after Kumagai and Oba) uses a static permittivity of 6.9 to 9.1 by axis.", "The remaining notes are on the crystal's structure and ground state.", "A real form can lie above another if it is made at high pressure or temperature. DFT can also misrank two forms, as r²SCAN puts rutile above anatase, and hcp Co above bcc.", "The gap in r²SCAN+rVV10 is typically 20 to 30% too narrow, by our tests."], "caution": "Some of these results are doubtful; see the notes after them.", "values": {"host_band_gap_eV": 2.0, "stable_charges": [0, -1], "further_charges_may_be_stable": true, "transition_levels": [{"charges": "0/-1", "above_valence_band_eV": null, "below_conduction_band_eV": null}], "formation_energy_with_fermi_level_at_valence_band_top_eV": {"0": null, "-1": 1.39}, "formation_energy_with_fermi_level_in_mid_gap_eV": 0.39, "growth_for_these_energies": {"favours_the_defect": "most", "chemical_potentials_from_elements_at_0_K_eV": {"Cs": -2.6}, "in_equilibrium_with": ["solid CsAs₂Se₃ from the Materials Project", "solid CsAsSe₃ from Alexandria"]}, "opposite_growth": {"chemical_potentials_from_elements_at_0_K_eV": {"Cs": -2.33}, "in_equilibrium_with": ["solid Cs₃AsSe₄ from the Materials Project", "solid Cs₅As₅Se₉ from the Materials Project"], "adds_to_formation_energy_eV": 0.27}}, "structure": {"cell": {"a": 6.806, "b": 9.651, "c": 16.533}, "sites": [["Cs", "8c", 0.1352, 0.1953, 0.0767], ["As", "8c", 0.2379, 0.0294, 0.2847], ["Se", "8c", 0.0155, 0.6323, 0.7153], ["Se", "8c", 0.1353, 0.029, 0.4184]], "relaxed_in": "r²SCAN+rVV10", "starting_structure": "a measured one from the Crystallography Open Database"}, "ground_state": {"method": "r²SCAN+rVV10", "program": "our DFT code", "energy_above_hull_meV_per_atom": 7, "magnetic_order": "none"}, "notes_on_the_results": {"notes": ["Aligned by the mean electrostatic potential, HSE06's valence-band top lies 0.20 eV below r²SCAN+rVV10's, and its conduction-band bottom 0.25 eV above r²SCAN+rVV10's, whose gap is 1.54 eV with the supercell's settings. Unless it is said below, a deep level stays put while those edges move, so its depth changes by that edge's shift.", "The level (0/−1) isn't settled: at a charge of 0, the search for a trapped hole found only one that has at most a quarter of its orbital on any one atom, and whose depth this method can't give. It isn't known whether the defect can turn positive.", "At a charge of −1, its 8 nearest Se (at first 3.70 to 3.99 Å away) move by up to 0.2 Å outwards and 0.1 Å inwards, its 2 nearest As (at first 3.86 to 3.89 Å away) move about 0.05 Å inwards, and its 2 nearest Cs (at first 4.37 Å away) move about 0.25 Å inwards.", "These further numbers aren't settled. A state at a charge of 0 isn't counted, since a carrier might trap itself more deeply. If it is counted, then by r²SCAN+rVV10's own states, at +1, 0 and −1, (0/−1) lies 0.04 eV inside the valence band. A carrier in a wide orbital is counted from its band edge there, and moves with it from r²SCAN to HSE06. The energy of a hole in a wide orbital depends on the cell. At its one k-point, the perfect crystal's highest filled level lies 0.22 eV below the valence-band top. At a charge of 0 the search for a trapped hole found one that is bound by 0.24 eV, but only 14% of it lies on its leading atom. The distortion that traps the hole costs 0.18 eV, so that its light would peak at 1.57 eV.", "These numbers aren't settled, and are only for information. With the Fermi level at the valence-band top, the formation energy came out at 1.22 eV or less at a charge of 0. A bound isn't a run's energy, but that of the next charge with a weakly bound carrier added.", "With the Fermi level less than 0.61 eV below the conduction-band bottom its energy is below zero, so it would form until it had pushed the Fermi level back.", "The remaining notes are on the crystal's structure and ground state.", "The crystal lies 7 meV per atom above another structure of this formula, a measured one (COD 2208447) in space group P2_1/c."], "on_the_method": {"known_error": "This sort of defect wasn't checked systematically, but donors' levels deeper than 0.1 eV were 0.4 eV from measured ones on average, and anion vacancies' 0.6 eV; formation energies were 0.5 eV off for Schottky and Frenkel pairs, nearly all in halides, and a like calculation of neutral oxygen vacancies was 0.8 eV off."}}, "run_times": {"this_property": ["Our DFT code, r²SCAN single point (32 atoms, 12 k-points): 24 s on 4 vCPUs (AMD EPYC).", "Our DFT code, r²SCAN single point (32 atoms, 40 k-points): 21 s on 16 vCPUs (AMD EPYC).", "Our DFT code, r²SCAN single point with band energies, 3 runs (32 atoms): from 23 s (12 k-points, bands at 18 k-points) to 31 s (12 k-points, bands at 39 k-points) on 16 vCPUs, summing to 80 s.", "Our DFT code, HSE06 single point with band energies (32 atoms, 6 k-points, bands at 2 k-points): 4.2 min on 32 vCPUs (Intel Xeon).", "Our DFT code, r²SCAN DFPT Γ-point phonons, permittivity and Born charges with their ground state (32 atoms, 18 k-points, further k-points of its own for the field's response): 8.1 min on 16 vCPUs (Intel Xeon).", "pydefect, finite-size charge corrections, 8 runs: 2 to 6 s each on 4 vCPUs (AMD EPYC), summing to 24 s.", "Its runs, timed or not, include those on the perfect crystal, and any on an element, but not those behind its hull of competing phases."]}}